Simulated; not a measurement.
{"formula": "Co2ZnGa", "space_group": "I4/mmm", "property": "surface energy and work function", "of": {"face": "(1 0 1)", "terminations": ["Co, with Ga at 0.83 Å beneath it as cut", "Zn, with Co at 0.83 Å beneath it as cut"]}, "method": {"name": "r²SCAN on a slab", "program": "dft", "known_error": "In our r²SCAN tests on four faces of Fe and Ni, work functions were 0.25 to 1.0 eV too low, and Fe's mean surface energy matched measurement; other magnets' are untested."}, "notes": ["The slab was started in the crystal's magnetic order, and no other was tried at the face.", "The surface stress is rough: in our test on one face of a metal, it went from 0.8 to 1.9 N/m with the mesh and the thickness.", "The moments are sizes, for each element's outermost atoms, however deep those lie. Each is within a sphere whose radius is about 0.4 of its atom's shortest bond, so a change in that bond at the face changes the value by that alone.", "The cut breaks 28.1 Co–Zn (2.48 Å), 14.1 Co–Co (2.81 Å), 14.1 Co–Ga (2.48 Å) and 14.1 Zn–Ga (2.81 Å) bonds per nm², for the two new faces together.", "The slab's two sides differ, so its energy and stress are their means, and any pair of numbers is in the order of the terminations.", "The slab is bare and stoichiometric. A learned potential (PET-OMat) chose its cut and starting positions, from which r²SCAN relaxed it, with its middle held. A reconstruction may have been missed, and no other thickness was tried.", "The remaining notes are on the crystal's structure and ground state.", "r²SCAN puts the magnetic metals Cr, Fe and Co too low in energy beside many of their compounds, so one that has been made can seem unstable, most of all where that element is among its competing phases.", "r²SCAN can give a metal moments that are too large, or that the real one lacks, and can choose the wrong order."], "caution": "The crystal's structure or ground state is in some doubt; see the notes after the results.", "values": {"mean_surface_energy_J_per_m2": 2.05, "work_function_eV": [4.18, 4.35], "mean_tensile_surface_stress_averaged_over_directions_N_per_m": 0.5, "outer_atoms_move_out_from_slab_middle_A": [{"Co": -0.15}, {"Zn": -0.06}], "moment_within_spheres_of_topmost_atoms_μB": [{"Co": 1.89}, {"Co": 1.44}], "their_moment_within_spheres_in_the_crystal_μB": [{"Co": 1.16}, {"Co": 1.16}]}, "structure": {"cell": {"a": 3.971, "c": 5.958}, "sites": [["Co", "4d", 0, 0.5, 0.25], ["Zn", "2a", 0, 0, 0], ["Ga", "2b", 0, 0, 0.5]], "relaxed_in": "r²SCAN", "starting_structure": "a calculated one from the Open Quantum Materials Database", "slab": {"atoms": 32, "thickness_A": 13.2, "surface_cell": {"a": 3.97, "b": 7.16, "gamma": 90.0}}}, "ground_state": {"method": "r²SCAN", "program": "dft", "energy_above_hull_meV_per_atom": 49, "magnetic_order": "antiferromagnetic"}, "notes_on_the_results": {"notes": ["Another cut of this face gives 2.0 J/m², as the mean of its two sides.", "Another cut of this face gives 2.06 J/m².", "The remaining notes are on the crystal's structure and ground state.", "The crystal's relaxation began in space group Fm-3m with 4 atoms in the primitive cell, and didn't keep that symmetry.", "Against the structure on which the magnetic orders were first compared, the lowest one's relaxation strains the crystal by up to 4.9%."]}, "run_times": {"this_property": ["The learned potential PET-OMat, first guess at the structure, which DFT may not use (8 atoms): 9 s on 4 vCPUs (Intel Xeon).", "The learned potential PET-OMat, screening and relaxations of candidate slabs, 3 runs (at most 96 atoms): from 24 s (1 face) to 2.5 min (14 faces) on 16 vCPUs, summing to 3.6 min.", "r²SCAN relaxation in a fixed cell, 6 runs (spin-polarised, cell with vacuum): from 58 s (16 atoms, 100 k-points, 5 steps) to 10 min (64 atoms, 30 k-points, 5 steps) on 16 vCPUs, summing to 32 min.", "r²SCAN single point, 11 runs (spin-polarised): from 10 s (8 atoms, 2,156 k-points) to 9.4 min (64 atoms, 56 k-points, cell with vacuum) on 16 vCPUs, summing to 23 min.", "Together these used 15 vCPU-hours.", "These runs were for 6 cuts of its faces together."]}}